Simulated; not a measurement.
{"material": "amorphous SiO₂/largely crystalline HfO₂ with an oxide layer of 75% Dy and 25% Ti", "family": "dipole layers between amorphous silica and largely crystalline hafnia", "design": {"dopant": "Dy", "codopant": "Ti", "share": 25}, "added_cations_1e14_per_cm2": {"Dy": 5.44, "Ti": 1.81}, "method": "Learned potentials made this structure. NEP89 quenched the two films, and PET-MAD relaxed them, and then, with every mass set to 25 u, melted the middle of the stack at 5000 K, held it at 3200 K for 4.5 ps, cooled it to 1400 K in 9 ps and then to 100 K, and relaxed it. r²SCAN in our DFT code at 500 eV (PAW, Γ point, dipole correction) then relaxed it for up to 12 steps, towards 0.12 eV/Å. Atoms tagged 0 stayed where the potentials put them, and those tagged 2 moved as one body. The undoped stacks' and crystalline oxides' values were calculated beforehand in our DFT code, with the same PAW files. A threshold shift is the vacuum step of a blank, which is the same stack with a layer of HfO₂, less this stack's. The learned potential is poor for open 4f shells, so it melted Y in place of Dy, and only the DFT relaxation tells the two apart. There Dy is trivalent, with its 4f electrons held in the core, so their levels are left out of the gap.", "check_against_measurements": "This method missed its check: for six elements, differences between mean shifts were 0.32 V off, where 0.25 was allowed and predicting no change gives 0.44. That supports a large change's direction, and not its size. The other quantities are unchecked. Measured with Dy alone, in other stacks: about −0.25 V from a 1 nm cap, of which an unknown share reached the interface (Van Elshocht et al., Journal of Vacuum Science and Technology B 27, 209, 2009). Measured with Ti alone, in other stacks: about +0.25 V for 1 nm of its oxide (Maeng et al., Applied Physics Letters 96, 082905, 2010).", "limits": "There is no silicon channel, gate metal or fixed charge, and the layer was put at the interface by hand. The potentials have no explicit long-range electrostatics. PET-MAD's energies favour large dipoles more than r²SCAN's do, so it probably exaggerates differences between layers. The slab's free faces can set its gap. The melt's height is fixed by an assumed volume for each oxide, which the added thickness mostly repeats.", "note": "This is one small glass. Its step scatters from glass to glass by 0.6 to 1.2 V, depending on the layer, so only the mean of many is a prediction. A state's shares are as our DFT code divides it among the atoms, and another division would give other shares.", "caution": "Some of these results are doubtful; see the notes after them.", "zero_of_the_shifts": "The blank only adds HfO₂ to HfO₂, which should shift nothing, yet its vacuum step lies 0.26 ± 0.05 V from that of the stack with no layer, for an unknown cause. So the zero of these shifts is unsure by about that much, and those from the blank were mostly more negative than the measured ones. This layer's mean shift is negative from the blank and positive from the stack with no layer, so the calculation doesn't show which way it moves a threshold.", "threshold_shift_of_all_cells_V": {"mean": -0.188, "standard_error": 0.069, "cells": 127, "mean_from_the_stack_with_no_layer": 0.077}, "r2SCAN": {"vacuum_step_hafnia_less_silica_eV": -0.199, "slab_gap_eV": 3.945, "highest_filled_state_shares": {"O": 0.96, "Si": 0.01, "Hf": 0.03, "Dy": 0.0, "Ti": 0.0}, "lowest_empty_state_shares": {"O": 0.21, "Si": 0.01, "Hf": 0.04, "Dy": 0.0, "Ti": 0.74}, "threshold_shift_V": -1.503, "largest_force_left_eV_per_angstrom": 0.087, "dopants": {"Dy": {"effective_coordination_number": 5.88, "oxygen_bond_angstrom": 2.297, "share_of_its_oxygens_on_Si": 0.25, "share_of_its_oxygens_on_Hf": 0.81}, "Ti": {"effective_coordination_number": 4.31, "oxygen_bond_angstrom": 1.847, "share_of_its_oxygens_on_Si": 0.5, "share_of_its_oxygens_on_Hf": 0.38}}, "Si_O_Si_bridges": 43, "oxygens_on_one_Si": 10, "O_O_bonds": 0}, "structure_from_the_learned_potentials": {"cell_angstrom": [10.5, 10.5, 29.0], "elements": "O O O O O Si Si Si Si O Si Si O O O O O O O O Si Si O O Si Si O O O O Si O O Si Si O O Si O O Si Si Si Si O Si O O O O O O Si Si O O O Si O O O O O Si O O O O O Si O O Hf O Hf Hf Hf Hf O O O O O O O O O O O Hf O O O O O O O O O O O O O O Hf Hf Hf O O O O O Hf Hf Hf O O O O O Hf Hf Hf Hf Hf Hf O Hf O Hf Hf O O O O O Hf Hf O O Hf O O O Dy O O O Dy Dy O Ti O O O O O Dy Dy O O O Dy Ti O", "tags": "011010011110010011100101011000111100001111111011100001110000000000111001221111211121211221222121121212211212212121211212122122221122111121222112111111111111111111111", "positions_angstrom": [[1.5, 6.109, 8.659], [9.933, 4.883, 12.189], [3.536, 9.469, 10.652], [9.453, 1.032, 5.332], [8.011, 3.183, 15.993], [4.208, 8.184, 6.337], [9.647, 2.476, 6.127], [6.998, 8.594, 12.749], [2.576, 8.093, 10.794], [3.74, 7.098, 14.686], [7.498, 3.999, 9.579], [3.072, 6.487, 8.525], [7.533, 4.379, 8.028], [9.837, 6.189, 9.958], [8.498, 3.562, 5.713], [2.8, 2.696, 7.651], [2.263, 1.666, 9.957], [7.069, 5.238, 13.34], [0.24, 2.986, 14.633], [9.347, 2.106, 7.69], [7.524, 4.675, 6.442], [10.108, 4.708, 10.61], [7.769, 8.031, 7.77], [3.114, 3.415, 11.758], [6.704, 9.218, 7.8], [0.308, 7.08, 9.026], [6.566, 7.366, 11.787], [3.265, 4.152, 5.566], [8.193, 6.123, 6.057], [9.105, 8.671, 5.53], [1.788, 2.846, 11.002], [5.59, 3.034, 12.238], [9.082, 0.504, 9.874], [6.297, 1.996, 11.223], [9.963, 10.041, 5.843], [0.976, 9.902, 5.324], [5.645, 8.907, 6.615], [2.952, 1.328, 8.515], [5.348, 0.64, 11.17], [4.348, 4.131, 14.19], [6.387, 5.79, 11.941], [2.276, 7.3, 13.974], [8.672, 0.35, 11.462], [4.298, 4.081, 12.591], [7.636, 9.625, 11.673], [2.338, 2.895, 6.094], [7.721, 1.65, 11.912], [3.43, 6.912, 10.062], [6.949, 5.145, 10.562], [3.351, 7.867, 7.69], [0.69, 3.065, 5.962], [9.98, 10.101, 7.465], [4.397, 5.188, 6.205], [4.821, 10.179, 9.914], [5.874, 9.179, 9.233], [4.789, 5.474, 11.968], [5.934, 4.643, 6.002], [2.359, 10.478, 5.939], [3.961, 5.355, 7.773], [3.424, 9.337, 5.517], [2.252, 0.192, 7.571], [2.692, 1.472, 5.344], [4.458, 0.77, 8.779], [8.807, 7.499, 6.663], [10.143, 7.243, 7.527], [4.354, 6.725, 5.59], [1.115, 8.214, 9.982], [9.002, 3.675, 10.043], [6.554, 2.669, 9.782], [9.003, 0.622, 8.247], [7.481, 0.161, 7.817], [2.49, 7.964, 12.409], [4.044, 4.907, 23.248], [5.194, 3.156, 23.672], [7.157, 10.035, 18.326], [8.025, 6.517, 14.882], [3.177, 8.035, 19.181], [0.028, 8.456, 19.456], [10.444, 3.165, 23.676], [0.564, 1.332, 17.819], [2.009, 0.544, 13.865], [9.674, 5.447, 14.813], [2.752, 3.163, 23.623], [1.385, 8.304, 14.821], [5.515, 4.907, 21.858], [5.83, 5.12, 18.157], [8.371, 1.698, 18.09], [5.514, 8.409, 21.856], [10.441, 10.164, 23.671], [9.828, 2.389, 16.483], [7.999, 10.163, 23.622], [8.041, 8.412, 21.664], [5.515, 1.41, 21.853], [6.096, 3.184, 19.968], [2.749, 10.16, 23.619], [3.754, 9.896, 15.469], [0.848, 3.099, 19.962], [2.793, 1.415, 21.664], [0.814, 2.404, 12.171], [2.792, 8.414, 21.659], [0.871, 10.15, 20.162], [5.191, 10.159, 23.669], [5.189, 6.657, 23.671], [6.636, 8.162, 18.573], [5.033, 8.311, 15.816], [1.38, 10.165, 22.146], [2.015, 2.81, 18.192], [8.042, 4.911, 21.667], [10.44, 6.662, 23.672], [6.156, 6.528, 15.776], [7.997, 6.666, 23.622], [9.075, 9.728, 18.829], [6.633, 3.159, 22.146], [4.678, 1.095, 19.89], [1.383, 3.166, 22.148], [3.786, 9.932, 19.387], [6.152, 9.911, 16.492], [8.044, 1.415, 21.665], [6.447, 10.457, 20.112], [8.001, 3.163, 23.623], [4.458, 4.668, 19.628], [4.042, 8.408, 23.245], [9.292, 8.412, 23.25], [6.925, 3.177, 17.97], [6.629, 6.659, 22.147], [9.295, 4.912, 23.251], [2.748, 6.664, 23.615], [4.047, 1.409, 23.247], [4.296, 6.591, 19.979], [7.573, 6.487, 18.198], [6.63, 10.16, 22.146], [0.264, 8.414, 21.86], [3.556, 2.733, 19.561], [3.113, 4.642, 18.008], [1.412, 8.605, 18.023], [8.355, 4.518, 18.521], [9.296, 1.414, 23.251], [4.794, 1.073, 16.285], [0.265, 1.418, 21.86], [2.793, 4.909, 21.662], [1.378, 6.663, 22.143], [9.167, 6.891, 19.391], [4.009, 7.606, 17.357], [0.263, 4.913, 21.858], [6.486, 3.195, 14.428], [1.354, 6.832, 19.971], [8.116, 8.123, 13.809], [5.27, 1.356, 14.35], [1.536, 10.013, 16.189], [9.898, 1.196, 19.694], [5.712, 1.295, 18.128], [0.292, 4.652, 13.773], [1.057, 4.068, 10.226], [2.966, 1.545, 16.895], [5.45, 3.167, 16.404], [8.592, 7.045, 16.676], [10.234, 0.688, 15.369], [4.312, 5.259, 16.256], [4.02, 10.436, 13.271], [5.677, 9.029, 13.6], [0.455, 3.891, 17.38], [9.881, 0.222, 12.477], [10.36, 5.026, 19.294], [0.416, 1.243, 13.647], [1.754, 5.758, 13.762]]}, "structure_after_r2SCAN": {"cell_angstrom": [10.5, 10.5, 29.0], "elements": "O O O O O Si Si Si Si O Si Si O O O O O O O O Si Si O O Si Si O O O O Si O O Si Si O O Si O O Si Si Si Si O Si O O O O O O Si Si O O O Si O O O O O Si O O O O O Si O O Hf O Hf Hf Hf Hf O O O O O O O O O O O Hf O O O O O O O O O O O O O O Hf Hf Hf O O O O O Hf Hf Hf O O O O O Hf Hf Hf Hf Hf Hf O Hf O Hf Hf O O O O O Hf Hf O O Hf O O O Dy O O O Dy Dy O Ti O O O O O Dy Dy O O O Dy Ti O", "tags": "011010011110010011100101011000111100001111111011100001110000000000111001221111211121211221222121121212211212212121211212122122221122111121222112111111111111111111111", "positions_angstrom": [[1.5, 6.109, 8.659], [10.021, 4.848, 12.123], [3.538, 9.417, 10.616], [9.453, 1.032, 5.332], [8.193, 2.724, 15.736], [4.208, 8.184, 6.337], [9.647, 2.476, 6.127], [7.266, 8.368, 12.652], [2.597, 8.028, 10.789], [3.948, 6.801, 14.536], [7.529, 3.854, 9.528], [3.072, 6.487, 8.525], [7.533, 4.379, 8.028], [9.805, 6.122, 9.891], [8.498, 3.562, 5.713], [2.8, 2.696, 7.651], [2.247, 1.62, 9.952], [7.233, 5.004, 13.193], [0.572, 2.701, 14.62], [9.347, 2.106, 7.69], [7.524, 4.675, 6.442], [10.122, 4.652, 10.55], [7.769, 8.031, 7.77], [3.218, 3.503, 11.522], [6.704, 9.218, 7.8], [0.294, 7.054, 9.031], [6.863, 7.183, 11.625], [3.265, 4.152, 5.566], [8.193, 6.123, 6.057], [9.105, 8.671, 5.53], [1.849, 2.875, 10.939], [5.622, 2.945, 12.072], [9.107, 0.491, 9.849], [6.355, 1.864, 11.15], [9.963, 10.041, 5.843], [0.976, 9.902, 5.324], [5.645, 8.907, 6.615], [2.952, 1.328, 8.515], [5.424, 0.502, 11.127], [4.445, 3.875, 14.086], [6.506, 5.646, 11.871], [2.461, 7.034, 13.897], [8.761, 0.3, 11.439], [4.378, 4.011, 12.498], [7.798, 9.526, 11.649], [2.338, 2.895, 6.094], [7.754, 1.554, 11.918], [3.463, 6.866, 10.05], [6.876, 4.954, 10.463], [3.351, 7.867, 7.69], [0.69, 3.065, 5.962], [9.98, 10.101, 7.465], [4.397, 5.188, 6.205], [4.81, 10.131, 9.87], [5.859, 9.128, 9.205], [4.899, 5.454, 12.016], [5.934, 4.643, 6.002], [2.359, 10.478, 5.939], [3.961, 5.355, 7.773], [3.424, 9.337, 5.517], [2.252, 0.192, 7.571], [2.692, 1.472, 5.344], [4.458, 0.77, 8.779], [8.807, 7.499, 6.663], [10.143, 7.243, 7.527], [4.354, 6.725, 5.59], [1.114, 8.155, 10.025], [9.028, 3.585, 10.021], [6.673, 2.458, 9.683], [9.003, 0.622, 8.247], [7.481, 0.161, 7.817], [2.656, 7.853, 12.391], [4.342, 4.43, 22.976], [5.492, 2.679, 23.4], [7.435, 9.651, 18.044], [8.337, 6.224, 14.657], [3.426, 7.605, 18.953], [0.267, 8.001, 19.191], [10.742, 2.688, 23.404], [0.817, 0.941, 17.591], [2.258, 0.335, 13.663], [9.846, 4.956, 14.683], [3.05, 2.686, 23.351], [1.552, 7.999, 14.756], [5.813, 4.43, 21.587], [6.071, 4.727, 17.95], [8.624, 1.325, 17.902], [5.812, 7.932, 21.584], [10.739, 9.687, 23.399], [10.032, 2.068, 16.338], [8.297, 9.686, 23.35], [8.339, 7.935, 21.393], [5.813, 0.933, 21.582], [6.365, 2.734, 19.722], [3.048, 9.683, 23.347], [3.978, 9.529, 15.309], [1.12, 2.639, 19.748], [3.092, 0.938, 21.392], [0.964, 2.536, 12.227], [3.09, 7.937, 21.387], [1.129, 9.678, 19.9], [5.49, 9.682, 23.397], [5.487, 6.18, 23.399], [6.857, 7.781, 18.203], [5.318, 7.962, 15.654], [1.678, 9.688, 21.874], [2.266, 2.434, 17.988], [8.341, 4.434, 21.395], [10.738, 6.184, 23.4], [6.485, 6.188, 15.619], [8.296, 6.188, 23.35], [9.351, 9.31, 18.534], [6.931, 2.682, 21.875], [4.959, 0.661, 19.638], [1.681, 2.688, 21.876], [4.059, 9.508, 19.095], [6.428, 9.588, 16.208], [8.342, 0.938, 21.394], [6.719, 9.994, 19.834], [8.3, 2.686, 23.352], [4.709, 4.243, 19.43], [4.34, 7.931, 22.973], [9.59, 7.935, 22.978], [7.144, 2.788, 17.728], [6.927, 6.182, 21.875], [9.594, 4.434, 22.979], [3.046, 6.187, 23.343], [4.346, 0.932, 22.975], [4.541, 6.159, 19.754], [7.828, 6.116, 17.868], [6.929, 9.683, 21.874], [0.562, 7.937, 21.588], [3.824, 2.3, 19.32], [3.353, 4.251, 17.824], [1.68, 8.187, 17.796], [8.59, 4.133, 18.194], [9.594, 0.937, 22.979], [5.024, 0.726, 16.056], [0.564, 0.941, 21.588], [3.091, 4.432, 21.39], [1.676, 6.186, 21.872], [9.36, 6.472, 19.135], [4.273, 7.159, 17.15], [0.562, 4.436, 21.586], [6.632, 2.895, 14.224], [1.577, 6.362, 19.705], [8.441, 7.874, 13.632], [5.45, 1.038, 14.111], [1.769, 9.714, 16.093], [10.174, 0.742, 19.464], [5.978, 0.895, 17.874], [0.522, 4.306, 13.584], [1.054, 4.011, 10.104], [3.201, 1.16, 16.683], [5.646, 2.814, 16.196], [8.928, 6.77, 16.423], [10.464, 0.38, 15.184], [4.539, 4.962, 16.129], [4.201, 10.042, 13.136], [5.925, 8.681, 13.517], [0.667, 3.522, 17.271], [10.058, 0.236, 12.328], [10.532, 4.585, 19.159], [0.67, 1.06, 13.584], [1.911, 5.518, 13.582]]}, "notes_on_the_results": {"known_limit": "Where our DFT code holds a lanthanide's 4f shell in the core, it uses pslibrary's PAW files with an added f projector. That projector was set by agreement with VASP, so a repeat in VASP isn't wholly independent. "}, "run_times": ["melt and quench of 2 cells with the learned potential PET-MAD, 64 runs (165 atoms): 1,990 to 5,839 s each on 4 vCPUs (AMD EPYC, Intel Xeon).", "r²SCAN relaxation in our DFT code, 128 runs (165 atoms): 114 to 1,464 s each on 16 vCPUs (AMD EPYC, Intel Xeon).", "HSE06 single point in our DFT code, 4 runs (165 atoms): 517 to 882 s each on 16 vCPUs (AMD EPYC)."]}